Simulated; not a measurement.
{"formula": "Mg2CdSe3", "space_group": "Cc", "property": "relaxed structure and formation energy", "method": {"name": "r²SCAN+rVV10", "program": "dft", "known_error": "On compounds with a large volume per atom in our tests, it missed measured formation enthalpies by 0.06 eV per atom and volumes by 1.7% on average. Its competing phases and elements may have used one too. Put on one zero, their energies agreed within 0.13 meV per atom in nine of ten, but about one magnetic run in fifty ended in another state."}, "notes": ["A learned potential took the relaxation's first steps, and DFT finished it. No distortion of lower symmetry was looked for, except any that an order of spins or orbitals brings, so the crystal may be unstable against one.", "The hull is built from a list of measured and predicted phases of these elements, in the same method. Most of those were relaxed by a learned potential and then loosely by DFT, which in a few left the potential's cell as it was.", "A label such as Mg1 counts that element's sites, in the structure's order.", "The formation energy is relative to hcp Mg, hcp Cd and trigonal Se.", "Our list of phases has no other structure of this formula, so none was compared.", "The gap in r²SCAN+rVV10 is typically 20 to 30% too narrow, by our tests."], "values": {"formation_energy_eV_per_atom": -1.207, "energy_above_hull_meV_per_atom": 17, "cohesive_energy_eV_per_atom": 3.39, "band_gap_eV": 2.45, "gap_is_direct": true, "least_direct_gap_eV": 2.45, "density_g_per_cm3": 4.11, "volume_Å3_per_atom": 26.77, "magnetic_order": "none", "dimensions_of_bonding": 3, "is_polar": true, "nearest_neighbours_Å": {"Mg–Se": 2.56, "Cd–Se": 2.64}, "neighbours": {"Mg1": "4 Se at 2.56 Å [MgSe₄ tetrahedron]", "Mg2": "4 Se (2 at 2.56 and 2 at 2.57 Å) [MgSe₄ tetrahedron]", "Cd": "4 Se (1 at 2.64 and 3 at 2.65 Å) [CdSe₄ tetrahedron]", "Se1": "2 Mg at 2.56 Å and 2 Cd at 2.64 and 2.65 Å", "Se2": "3 Mg (1 at 2.56 and 2 at 2.57 Å) and 1 Cd at 2.65 Å", "Se3": "3 Mg at 2.56 Å and 1 Cd at 2.65 Å"}, "lowest_mixture_of_other_formulas": [{"formula": "MgSe", "space_group": "Fm-3m", "share_of_atoms": 0.667, "formation_energy_eV_per_atom": -1.473, "structure_is_from": "the Materials Project"}, {"formula": "CdSe", "space_group": "P6_3mc", "share_of_atoms": 0.333, "formation_energy_eV_per_atom": -0.726, "structure_is_from": "the Materials Project"}], "energy_above_that_mixture_meV_per_atom": 17}, "structure": {"cell": {"a": 7.327, "b": 12.691, "c": 7.33, "beta": 109.48}, "sites": [["Mg", "4a", 0, 0.0828, 0], ["Mg", "4a", 0.0017, 0.2488, 0.5], ["Cd", "4a", 0.0019, 0.415, 0.001], ["Se", "4a", 0.3707, 0.0874, 0.1184], ["Se", "4a", 0.373, 0.2552, 0.6287], ["Se", "4a", 0.385, 0.4168, 0.129]], "relaxed_in": "r²SCAN+rVV10", "before_relaxation": {"source": "a calculated one from the Alexandria database", "space_group": "Cc", "cell": {"a": 7.42, "b": 12.859, "c": 7.43, "beta": 109.56}, "sites": [["Mg", "4a", 0, 0.0827, 0], ["Mg", "4a", 0.0021, 0.2488, 0.4998], ["Cd", "4a", 0.0018, 0.4148, 0.0009], ["Se", "4a", 0.3709, 0.0876, 0.1178], ["Se", "4a", 0.3733, 0.2555, 0.6289], ["Se", "4a", 0.386, 0.4166, 0.1293]]}}, "notes_on_the_results": {"notes": ["Through its 4 Se, each Mg shares corners with 7 Mg (Mg–Se–Mg 110 to 112°) and 5 Cd. Through its 4 Se, Cd shares corners with 10 Mg and 2 Cd (Cd–Se–Cd 107°).", "The relaxed crystal is itself among the listed phases, one from Alexandria.", "No moments survive from a start with parallel spins.", "The band gap is direct, at Γ."]}, "run_times": {"relaxation_and_ground_state": ["The learned potential PET-MAD, first guess at the structure, which DFT may not use (12 atoms): 9 s on 4 vCPUs (Intel Xeon).", "r²SCAN+rVV10 single point, 2 runs (12 atoms): 24 s (3×3×3 k-mesh, spin-polarised) and 33 s (5×5×5 k-mesh) on 4 vCPUs (Intel Xeon 6975P-C).", "r²SCAN+rVV10 relaxation (12 atoms, 3×3×3 k-mesh, 4 steps): 14 s on 4 vCPUs (AMD EPYC 9R45).", "r²SCAN+rVV10 single point with band energies, 2 runs (12 atoms, 36 k-points): 18 s (bands at 13 k-points) and 86 s (bands at 78 k-points) on 4 vCPUs (Intel Xeon).", "Together these used 12 vCPU-minutes."]}}